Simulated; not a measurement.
{"formula": "UMn2", "space_group": "Fd-3m", "property": "magnetic ground state among collinear orders", "method": {"name": "r²SCAN", "program": "dft", "known_error": "On compounds of Ce, Yb and the actinides in our tests, it told rightly whether a magnet has a net moment or is an antiferromagnet in 29 of 41, and gave moments to 30 of 43 that have no magnetic order."}, "notes": ["The moments are spins alone, and a site's is that within a sphere whose radius is about 0.4 of its atom's shortest bond.", "The values with spin–orbit coupling rest on a further run, with no atom moved and the spins started along c. All the others leave it out.", "Moments that are too large can reverse the polarisation's sign, as they do in iron.", "A partly filled 5f shell has several states in r²SCAN, and a calculation can end in one that is up to 0.1 eV per atom above the lowest, with another gap and another ranking of the magnetic orders. In our tests, r²SCAN's volumes for metals with moments on uranium ran from 4% too small to 7% too large.", "The moments on uranium are the spins alone, without the orbital moment, which opposes the spin and is usually as large or larger. The real moments on uranium, and their order, may be quite different, and in many such metals they vanish.", "In our tests r²SCAN made most magnetic metals' net moments too large, a few by over half. A weak moment can be several times too large, and even a large one may not be real.", "DFT can miss strong correlation in the 5f bands of uranium, so the real states at the Fermi level may be quite different.", "r²SCAN's large moments on Mn made several metals' volumes over 5% too large in our tests."], "caution": "Some of these results are doubtful; see the notes after them.", "values": {"magnetic_order": "ferrimagnetic", "kind_of_order_is_decided_in_this_method": true, "net_moment_μB_per_formula_unit": 2.9, "magnetisation_T": 0.69, "site_moments_μB": {"U": -2.5, "Mn": 3.0}, "spin_polarisation_at_fermi_level_percent": -56, "with_spin_orbit": {"sizes_of_spin_moments_μB": {"U": 2.36, "Mn": 2.97}, "net_spin_moment_μB_per_formula_unit": 2.98}, "without_it_on_the_same_k_points": {"sizes_of_spin_moments_μB": {"U": 2.5, "Mn": 3.02}, "net_spin_moment_μB_per_formula_unit": 2.92}, "list_of_orders": [{"order": "the ground state's order (spins opposed in none of the Mn–Mn pairs at 2.58 Å, all of the Mn–U pairs at 3.03 Å and none of the U–U pairs at 3.17 Å)", "energy_meV_per_magnetic_atom": 0}, {"order": "spins opposed in half of the Mn–Mn pairs at 2.58 Å, 3/4 of the Mn–U pairs at 3.03 Å and none of the U–U pairs at 3.17 Å", "energy_meV_per_magnetic_atom": 73}, {"order": "spins opposed in 1/4 of the Mn–Mn pairs at 2.58 Å, 5/8 of the Mn–U pairs at 3.03 Å and 3/4 of the U–U pairs at 3.17 Å (1.2 to 2.0 μB on U)", "energy_meV_per_magnetic_atom": 100}]}, "structure": {"origin_choice": 2, "cell": {"a": 7.31}, "sites": [["U", "8a", 0.125, 0.125, 0.125], ["Mn", "16d", 0.5, 0.5, 0.5]], "relaxed_in": "r²SCAN", "starting_structure": "a measured one from the Crystallography Open Database"}, "ground_state": {"method": "r²SCAN", "program": "dft", "energy_above_hull_meV_per_atom": 121}, "notes_on_the_results": {"notes": ["By their coarse meshes of k-points, the list's energies can be several meV off.", "The polarisation is averaged over about 0.1 eV, and is negative since it favours the minority spin.", "Its volume ends 8% larger than in the measured structure from which it began, which is beyond the usual error.", "The crystal's relaxation began in space group Imma with 6 atoms in the primitive cell, and ended within 0.03 Å of the higher symmetry of space group Fd-3m.", "Spins are parallel out to 2.58 Å, and opposed in all of the Mn–U pairs at 3.03 Å and in none of the U–U pairs at 3.17 Å.", "This is the lowest state found from ten collinear starts. The list's distances and energies, per U or Mn atom, are from rougher runs with fewer k-points, on the structure relaxed from parallel spins. Some spins of a parallel start turned over by themselves, so there is no relaxed parallel state to compare with. The list leaves out further states, from +100 up."]}}